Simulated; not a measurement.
{"film": "RuSi", "face": "CsCl-type RuSi(110)", "precursor": "Ru(dmbd)(CO)3", "co_reactants": ["SiH3Cl"], "abbreviations": {"dmbd": "2,3-dimethylbutadiene, C6H10"}, "about": "A calculated cycle of thermal atomic layer deposition (ALD), in growth on one face of the film itself, so it says nothing of nucleation on another material. Its values are calculated, and use a measurement only where they say so. The precursor and the process may never have been tried, and volatility wasn't calculated. * marks an adsorbed species, (g) a gas and (s) a solid. Formulas show which atoms are joined, and no multiple bonds.", "caveat": "In rev-vdW-DF2's tests of this slab with Cl, CO and an adatom, a finer k-mesh than the energies' moved an energy of adsorption by up to 0.03 eV (1.5%), a wider cell (where the site was the same) by 0.02 eV (1.1%), and more held layers by 0.04 eV (2.2%), where the percentages are of those energies' mean size. The film is taken to be this form of the crystal, though it may grow in another, or be amorphous.", "series": ["Thermal ALD on CsCl-type RuSi(110) with SiH3Cl, in which the metal's precursor changes", "Thermal ALD on CsCl-type RuSi(110) from Ru(dmbd)(CO)3, in which the co-reactant changes", "Thermal ALD from Ru(dmbd)(CO)3 and SiH3Cl, in which the film or its face changes"], "conditions": "Ru(dmbd)(CO)3 at 10 Pa for 2 s, then SiH3Cl at 100 Pa for 10 s, each followed by 5 s in vacuum.", "method": {"slab": "The slab was cut from the crystal at rev-vdW-DF2's lattice (a = 2.931 Å), and is 6.3 Å thick, with its lowest 50% of atoms held and Ru and Si outermost. In rev-vdW-DF2 it had the lowest surface energy of 8 endings of 5 low-index faces that aren't polar, each in its smallest cell, at chemical potentials midway between those of the film's equilibria with its two neighbouring solids.", "dft": "Plane-wave PAW DFT in our DFT code. Each adsorbed fragment and each step was calculated alone on a slab about 11 to 14 Å wide. Learned potentials proposed poses and paths, and rev-vdW-DF2 gave the structures and the adsorbates' harmonic vibrations. r²SCAN+rVV10, optB88-vdW and RPBE are single points on those. optB88-vdW is close kin to rev-vdW-DF2, so their agreement shows little. RPBE has no dispersion, and can leave a molecule unbound on those structures, which acts as a false barrier to its landing, so its kinetics means little for bulky precursors.", "network": "The steps were listed by rule: the loss of each ligand, the scissions of small fragments, chosen transfers of H and of ligands, and the ways to volatile products. A step outside that list may be faster. A metal complex or silane that any of our cycles doses is taken only in the pose in which it lands, even where a step makes it on the face. Some have a form that is lower by 0.2 to about 2 eV, so such a step can be far too slow. A larger ligand breaks down only by the one or two routes that a rough search with the learned potential PET-MAD found easiest, and takes H in one order. That choice matters: for one Ru precursor, adding other cycles' carbon fragments cut the growth 7 to 600 times, and the precursor's own deposition thousands of times.", "rates": "Harmonic transition-state theory, on the adsorbates' own modes less a saddle's lowest, with those under 50 cm⁻¹ raised to that, and ideal gases with their full entropy. There's no tunnelling, and equivalent paths count once. Diffusion and a molecule's landing in its adsorbed state are assumed to have no barrier. An atom joins or leaves a solid, with no barrier, as a bare adatom. On a flat face a lone one usually lies well above the solid, so the last ligand may leave more easily at a real step or island. A metal atom can also do so with one of the face's O, as at a kink, and in a further run with one halogen. Either can give etching, which may or may not be real. Where DFT's layers of a compound film's own elements, or of Al or Zn, gather into islands, atoms also pass straight between those and the solids, which can speed etching as well as growth, though a step's values are a lone adatom's. Other atoms first have to leave theirs.", "simulation": "Our own mean-field rate equations, with 15 sites a nm² and nothing fitted to measurements, ran from the clean face for up to 100 cycles. Residues can go on building up for thousands, so even a growth that isn't marked as still changing may later fall, or stop. By-products never return, one with a metal, Si or B but no C or H leaves no faster than its vapour pressure in that functional allows (where it isn't also a reactant, and the calculated solids and 100 Pa of O2 can make it up; RPBE's is often many powers of ten above the others', and can give false etching), and the face keeps its structure. In a cycle, residues stay on top and block the face, and a solid that their chemical potentials favour is only noted. The precursor was also run by itself, on the steps that all its cycles on this face share, and once more with its metal's carbides, nitrides, oxides and phosphides free to grow and one atomic layer of the film within reach. Any carbon of its own can also become graphite, with no barrier, in a third such run, and in no other. In those three its own O, and its N except on a nitride, are crowded as its other fragments are. No other solid has a surface of its own, so the model can miss the growth of an oxide that ends a real window. The cycles ended sooner only where they repeated exactly, or were very slow to integrate. Any others are marked as still changing if their deposit varied by over 5% plus 0.005 atoms a nm² in the last 30, unless they swing. A swing's mean can depend on the time steps. The metal and each calculated compound of the film's two elements can grow, with no barrier to nucleation or to mixing, though a bare metal atom reaches a compound only through its pure solid, and one atomic layer of the earlier film can react in each cycle, or in the whole of a reactant's run by itself. Many windows rest on that depth. Si or B that nothing takes up stays adsorbed, so its dose limits itself by assumption. Bare foreign adatoms that are under 1e-20 a site name no solid, unless the face also holds islands of them, or bare carbon chains. A gas whose solids weren't calculated is assumed to have another halide's vapour pressure: RuCl3 takes RuI3's. In rev-vdW-DF2 at 300 °C, 37 pairs of one metal's like chlorides, bromides and iodides, of which at least one was under 100 Pa, differed by a mean 0.8 powers of ten (6% of the free energy of vaporisation), and Mo's and Rh's fluorides by up to 4.", "crowding": "A fragment's binding weakens as in DFT's layers of it, or of one with the same two or more atoms other than H, and steeply beyond the densest, which a small cell can make too sharp for a large ligand. Any other, and NH3, is raised by the layer's spreading pressure times its van der Waals footprint, and if it's volatile by at most its binding. Any attraction in DFT's layers is left out, unless single atoms gather into islands. A gas with a calculated vapour pressure counts as volatile above 1e-4 Pa, a sharp switch that can itself start or stop the growth. Only this cycle's own layers lend their curves, so another cycle on this face may crowd the same fragment differently. A molecule that may lie on top of the layer takes almost no room, so one that evaporates slowly can pile up past a layer. A metal complex's saddle is raised as its reactants are, and any other by the mean of its two sides. There are no hydrogen bonds between unlike species, so NH3 and H2O are hindered too much. In 5678 of our rev-vdW-DF2 calculations of a fragment or a saddle in a layer of another, made after this rule was chosen, the mean rise was 0.52 eV, and 0.80 eV by this rule, whose mean error was 0.50 eV (77% of the rises' mean size). 40% of those layers were of O, CO, Cl or F, and 75% on pure metals. A full layer can jam, since a step's products need their whole size in it, which can give a false lack of growth. Growth can be very sensitive to those sizes: making one residue 7% smaller cut one cycle's a hundredfold, and giving fragments that differ only in H their own sizes, in place of one, moved some onsets by over 200 K, in several functionals alike. The model also assumes that H crowds only H, that bare metal atoms crowd only each other, that a co-reactant's own O, N, halogen, Si, B, Al or Zn species crowd only each other (but for O beside a halide or oxide precursor), and that all the rest crowd each other. In DFT's layers those groups do crowd each other. The assumption stands in for a real layer's defects and for reactions on top of it, so the groups' amounts can add up to more than a real face holds. One further run has a single group. Where a layer was calculated in two cells, and its lone fragment binds more strongly in the wider one than in the narrower, that gain is left out, as is any smaller repulsion."}, "checks_against_measurements": ["This model missed our pass mark against published processes (70% of each outcome right, and temperatures within 50 K, better than guessing their median and 75% in order). So did an earlier version, whose cases guided its changes. It ran at its own doses, on flat faces, and is fitted to no case, but wasn't built blind to any. Growth counted, self-limited or not, at any temperature that the paper tried, unless one foreign solid stayed favoured. The figures are rev-vdW-DF2's. Its new cases are too few for a pass. Of 6 processes that grew the metal, it grew it in 3, but all of those are just old cases with one more dose. In 6 that grew an oxide or a nitride, it grew no metal, but nothing else either. For 7 precursors, its temperatures of decomposition were a mean 219 K from the published ones (42% of the absolute temperature; +162 K with its sign), or 120 K (23%; +40 K) if their carbon can become graphite, against 85 K for guessing their median. Many of the published ones are only upper bounds, and one is disputed. On the old cases, which are no test of the changes, it grew the metal in 19 of the 24 that did (RPBE in 4, and rev-vdW-DF2 in 2 if every adsorbate crowds every other), and wrongly in 3 of the 11 that didn't. It was off by 78 K (16%; +58 K) in 18 lowest reported temperatures of growth, against 47 K for guessing, and by 267 K (50%; +255 K) in 8 of decomposition, or 126 K (24%; +37 K) with graphite, against 86 K. Temperatures outside 50 to 650 °C count as those ends, and without graphite 9 of the 15 precursors didn't decompose below 650 °C. Most of the processes that grew the metal burn the ligands of Ru, Rh or Ir, and none confirms the model's growth from a chloride, or of a silicide or an aluminide.", "Against the tabulated enthalpies of 26 whole reactions of 12 precursors (halides, carbonyls and RuO₄), for each molecule of precursor, the mean absolute error was 1.57 eV (47% of the mean size) in rev-vdW-DF2, 1.59 (47%) in r²SCAN+rVV10, 1.94 (57%) in optB88-vdW and 1.76 (52%) in RPBE. Every one was too far uphill in every method, so the methods' spread doesn't show this error. VASP repeated three of them in all but RPBE, and was a further 0.05 to 0.36 eV uphill (2% to 13% of the error). In rev-vdW-DF2, 93 differences between them of over 0.3 eV (5.1 on average) were 15% off, and 95% had the right sign. So rev-vdW-DF2 missed our pass mark (0.5 eV and 15%). For 3 that burn two precursors' ligands, the mean absolute error was 5.53 eV (8.9% of the mean size) in rev-vdW-DF2, 4.46 (7.1%) in r²SCAN+rVV10, 5.67 (9.1%) in optB88-vdW and 4.88 (7.8%) in RPBE. So rev-vdW-DF2 missed our pass mark (the same).", "Against 15 barriers of small molecules on Ru, Rh, Ir and NiAl, derived from measurements (three are those of functionals that match molecular beams, one of them RPBE), the mean absolute error was 0.41 eV (46% of the mean size) in rev-vdW-DF2, 0.50 (55%) in r²SCAN+rVV10, 0.35 (39%) in optB88-vdW and 0.16 (18%) in RPBE. On average rev-vdW-DF2 put the 7 from the gas 0.56 eV (77%) too low, the 5 splittings on the surface 0.29 eV (31%) too low and the 3 recombinations 0.28 eV (22%) too high. In rev-vdW-DF2, 29 differences between them of over 0.2 eV (0.87 on average) were 58% off, and 86% had the right sign. So rev-vdW-DF2 missed our pass mark (0.2 eV and 25%, with differences under 50% off and 85% right in sign). RPBE met it. Trends between faces are barely tested. No measured case had a halogen, a precursor or a large ligand, or was on Mo or a silicide.", "Against 9 binding energies of H, O and small molecules on Ru, Rh and Ir, derived from measurements, the mean absolute error was 0.33 eV (29% of the mean size) in rev-vdW-DF2, 0.49 (43%) in r²SCAN+rVV10, 0.33 (29%) in optB88-vdW and 0.29 (25%) in RPBE. In rev-vdW-DF2, all of them were too strong. RPBE's error is mostly that of NH₃ and two alkanes, which it binds too weakly or not at all. In rev-vdW-DF2, 7 differences between them of over 0.2 eV (0.61 on average) were 25% off, and 100% had the right sign. So rev-vdW-DF2 missed our pass mark (0.2 eV and 25%, with differences under 50% off and 85% right in sign). Trends between faces are barely tested. No measured case had a halogen, a precursor or a large ligand, or was on Mo or a compound."], "this_network": {"fragments": 91, "steps": {"with a saddle": 121, "with no saddle on their lowest proposed path": 1, "with an estimated top": 5, "dropped, since a fragment of theirs falls apart by itself": 1}, "layers": 17}, "how_steps_are_given": "Each functional's list is the reaction energy and the barrier (electronic, in eV), and log10 of the rate constant per second at 200, 300 and 400 °C. All are for the bare face, and count from reactants that lie apart, so crowding changes them. A rate is the constant times each reactant's coverage, and a landing's is for one site at its dose's pressure. The bonds and the prefactor are rev-vdW-DF2's, and the prefactor goes with the electronic barrier at 300 °C. The lists of fastest steps rank only scissions, chosen transfers and desorption, and not additions or most other reverse steps, which may be faster.", "cycle": {"simulation": "rev-vdW-DF2's at 400 °C", "outcome": "self-limited growth, off the film's composition, with solid SiC favoured", "its last cycle's balance for each Ru atom, to two figures, without traces but with side reactions, which an endless supply of gas can make huge": "Ru(dmbd)(CO)3(g) + 3 SiH3Cl(g) → 0.5 Ru2Si3(s) + 1.4 SiCl2(g) + 3 C2H2(g) + 3 CO(g) + 6.4 H2(g) + 0.053 HCl(g)", "route": "One closed route along that cycle's net flows, for one unit of Ru2Si3. Others run beside it, so its net reaction needn't be the balance.", "net": {"reaction": "2 Ru(dmbd)(CO)3(g) + 6 SiH3Cl(g) → Ru2Si3(s) + 3 SiCl2(g) + 6 C2H2(g) + 6 CO(g) + 13 H2(g)", "electronic energy, and free energy at 200, 300 and 400 °C with each gas at 1 bar, in eV": {"rev-vdW-DF2": [21.46, 6.35, 3.64, 0.93], "r²SCAN+rVV10": [23.91, 8.79, 6.09, 3.37], "optB88-vdW": [21.49, 6.37, 3.67, 0.95], "RPBE": [20.0, 4.89, 2.18, -0.54]}, "agreement": "The functionals agree on the sign at 300 °C, where they differ by up to 3.91 eV, or 100% of its mean size.", "by_other_methods": {"about": "Enthalpy at 298 K, partly from measurement. The gases and the solid's free atoms are in each method, in Gaussians, with rev-vdW-DF2's vibrations. The atoms condense by their elements' measured enthalpies of sublimation (CRC Handbook, 2000), and a compound forms from its elements in rev-vdW-DF2. It has no spin–orbit coupling, whose lowering of a heavy atom would put deposition further downhill. No rate or simulation uses it. Against the tabulated enthalpies of 12 reductions of gaseous halides and oxides by H₂, the mean absolute error was 0.46 eV (20% of the mean size) in ωB97M-V, 0.55 (23%) in ωB97M(2) and 0.35 (15%) in CCSD(T). So ωB97M-V missed our pass mark (0.5 eV and 15%). On the 26 reactions by which the slabs' methods were checked, the mean absolute error was 0.72 eV (21% of the mean size) in ωB97M-V, 0.85 (25%) in ωB97M(2) and 0.32 (9.4%) in CCSD(T). On the 3 that burn ligands, the mean absolute error was 1.68 eV (2.7% of the mean size) in ωB97M-V, 1.68 (2.7%) in ωB97M(2) and 0.32 (2.1%) in CCSD(T) (on the 1 that gave a value). No scored case had Rh or Ir.", "enthalpy_at_25_°C_eV": {"CCSD(T)": 17.63, "ωB97M-V": 17.27, "ωB97M(2)": 19.12}}}, "doses": [{"dose": "Ru(dmbd)(CO)3", "sum": "2 Ru(dmbd)(CO)3(g) + 2 C2* + 3/5 Si* → 1/5 Ru2Si3(s) + 8/5 Ru(CH3C(CH)C(CH2)CH3)* + 2 C2H2(g) + 4/5 CH2CC* + 6 CO(g)", "steps": [{"step": "Ru(dmbd)(CO)3(g) → Ru(dmbd)(CO)3*", "times": "2", "rev-vdW-DF2": [-0.8, 0.0, 3.7, 3.7, 3.6], "r²SCAN+rVV10": [-1.0, 0.0, 3.7, 3.7, 3.6], "optB88-vdW": [-0.89, 0.0, 3.7, 3.7, 3.6], "RPBE": [0.55, 0.55, -7.1, -6.0, -5.1]}, {"step": "Ru(dmbd)(CO)3* → Ru(dmbd)(CO)2* + CO*", "times": "2", "note": "Its top isn't a converged saddle, but is held where a learned potential's was.", "rev-vdW-DF2": [-2.07, 0.0, 13.0, 13.1, 13.1], "r²SCAN+rVV10": [-2.14, 0.0, 13.0, 13.1, 13.1], "optB88-vdW": [-1.94, 0.0, 13.0, 13.1, 13.1], "RPBE": [-1.48, 0.19, 8.8, 9.2, 9.4], "log10_prefactor": 13.1}, {"step": "Ru(dmbd)(CO)2* → Ru(dmbd)(CO)* + CO*", "times": "2", "rev-vdW-DF2": [-0.5, 0.12, 11.2, 11.4, 11.6], "r²SCAN+rVV10": [-0.56, 0.13, 11.1, 11.3, 11.5], "optB88-vdW": [-0.48, 0.11, 11.4, 11.6, 11.7], "RPBE": [-0.71, 0.17, 10.7, 11.0, 11.3], "bonds_at_the_saddle": "Ru–C 2.42 Å", "log10_prefactor": 12.5}, {"step": "Ru(dmbd)(CO)* → Ru(dmbd)* + CO*", "times": "2", "rev-vdW-DF2": [0.16, 0.6, 6.4, 7.5, 8.2], "r²SCAN+rVV10": [0.13, 0.64, 6.0, 7.1, 8.0], "optB88-vdW": [0.11, 0.56, 6.8, 7.8, 8.6], "RPBE": [0.12, 0.7, 5.3, 6.6, 7.5], "bonds_at_the_saddle": "Ru–C 2.58 Å", "log10_prefactor": 12.8}, {"step": "Ru(dmbd)* → Ru(CH3C(CH)C(CH2)CH3)* + H*", "times": "2", "rev-vdW-DF2": [0.6, 1.06, 3.3, 5.0, 6.2], "r²SCAN+rVV10": [0.66, 1.11, 2.7, 4.5, 5.8], "optB88-vdW": [0.72, 1.7, 3.7, 5.1], "RPBE": [0.8, 1.26, 1.1, 3.2, 4.7], "bonds_at_the_saddle": "C–H 1.84 Å", "log10_prefactor": 14.3}, {"step": "Ru(CH3C(CH)C(CH2)CH3)* → Ru* + CH3C(CH)C(CH2)CH3*", "times": "2/5", "note": "Its top isn't a converged saddle, but is held where a learned potential's was.", "rev-vdW-DF2": [0.93, 1.76, -6.6, -3.3, -1.0], "r²SCAN+rVV10": [0.81, 1.77, -6.7, -3.4, -1.1], "optB88-vdW": [0.9, 1.56, -4.5, -1.6, 0.5], "RPBE": [1.2, 1.85, -7.6, -4.1, -1.7], "log10_prefactor": 12.2}, {"step": "CH3C(CH)C(CH2)CH3* → CH3C(C)C(CH2)CH3* + H*", "times": "2/5", "rev-vdW-DF2": [0.23, 0.61, 9.3, 10.2, 10.8], "r²SCAN+rVV10": [0.21, 0.59, 9.5, 10.3, 11.0], "optB88-vdW": [0.17, 0.65, 8.8, 9.8, 10.5], "RPBE": [0.29, 0.68, 8.5, 9.6, 10.3], "bonds_at_the_saddle": "C–H 1.62 Å", "log10_prefactor": 15.5}, {"step": "CH3C(C)C(CH2)CH3* → CH3C(C)C(CH)CH3* + H*", "times": "2/5", "rev-vdW-DF2": [0.3, 0.7, 7.1, 8.2, 9.0], "r²SCAN+rVV10": [0.19, 0.72, 7.0, 8.1, 8.9], "optB88-vdW": [0.49, 0.86, 5.4, 6.8, 7.9], "RPBE": [0.53, 0.74, 6.7, 7.9, 8.8], "bonds_at_the_saddle": "C–H 1.65 Å", "log10_prefactor": 14.4}, {"step": "CH3C(C)C(CH)CH3* → CH3C(C)C(C)CH3* + H*", "times": "2/5", "rev-vdW-DF2": [0.0, 0.35, 10.4, 10.9, 11.3], "r²SCAN+rVV10": [0.04, 0.4, 9.9, 10.5, 10.9], "optB88-vdW": [0.02, 0.4, 9.9, 10.5, 10.9], "RPBE": [0.04, 0.41, 9.8, 10.4, 10.9], "bonds_at_the_saddle": "C–H 1.65 Å", "log10_prefactor": 14.0}, {"step": "CH3C(C)C(C)CH3* → 2 CH3CC*", "times": "2/5", "rev-vdW-DF2": [0.95, 1.86, -4.9, -1.5, 0.9], "r²SCAN+rVV10": [0.96, 1.98, -6.2, -2.6, 0.0], "optB88-vdW": [0.97, 1.82, -4.4, -1.1, 1.2], "RPBE": [0.78, 1.8, -4.3, -1.0, 1.3], "bonds_at_the_saddle": "C–C 2.36 Å", "log10_prefactor": 14.9}, {"step": "CH3CC* → CH2CC* + H*", "times": "4/5", "rev-vdW-DF2": [0.5, 1.27, 0.4, 2.5, 3.9], "r²SCAN+rVV10": [0.56, 1.37, -0.7, 1.6, 3.2], "optB88-vdW": [0.47, 1.31, 0.0, 2.1, 3.6], "RPBE": [0.55, 1.43, -1.3, 1.1, 2.7], "bonds_at_the_saddle": "C–H 1.63 Å", "log10_prefactor": 13.6}, {"step": "C2* + H* → CHC*", "times": "2", "rev-vdW-DF2": [-0.86, 0.71, 5.2, 6.5, 7.4], "r²SCAN+rVV10": [-0.96, 0.75, 4.8, 6.1, 7.1], "optB88-vdW": [-0.74, 0.66, 5.7, 6.9, 7.7], "RPBE": [-0.86, 0.74, 4.8, 6.2, 7.1], "bonds_at_the_saddle": "C–H 1.50 Å", "log10_prefactor": 12.7}, {"step": "CHC* + H* → C2H2*", "times": "2", "rev-vdW-DF2": [-0.38, 0.8, 4.3, 5.7, 6.8], "r²SCAN+rVV10": [-0.42, 0.88, 3.4, 5.0, 6.2], "optB88-vdW": [-0.45, 0.82, 4.1, 5.6, 6.6], "RPBE": [-0.46, 0.81, 4.2, 5.7, 6.7], "bonds_at_the_saddle": "C–H 1.57 Å", "log10_prefactor": 12.8}, {"step": "C2H2* → C2H2(g)", "times": "2", "rev-vdW-DF2": [1.87, 1.87, -1.9, 1.5, 3.8], "r²SCAN+rVV10": [2.08, 2.08, -4.2, -0.4, 2.2], "optB88-vdW": [1.77, 1.77, -0.8, 2.3, 4.5], "RPBE": [1.11, 1.11, 6.2, 8.1, 9.5], "log10_prefactor": 17.9}, {"step": "CO* → CO(g)", "times": "6", "rev-vdW-DF2": [1.77, 1.77, -2.3, 0.8, 3.0], "r²SCAN+rVV10": [1.87, 1.87, -3.4, -0.1, 2.2], "optB88-vdW": [1.72, 1.72, -1.7, 1.3, 3.4], "RPBE": [1.4, 1.4, 1.7, 4.1, 5.7], "log10_prefactor": 16.4}, {"step": "Ru* → Ru(s)", "times": "2/5", "reaction_energy_eV": {"rev-vdW-DF2": -1.86, "r²SCAN+rVV10": -1.65, "optB88-vdW": -1.77, "RPBE": -1.63}}, {"step": "2/3 Ru(s) + Si* → 1/3 Ru2Si3(s)", "times": "3/5", "reaction_energy_eV": {"rev-vdW-DF2": -1.12, "r²SCAN+rVV10": -1.31, "optB88-vdW": -1.09, "RPBE": -1.26}}]}, {"dose": "SiH3Cl", "sum": "8/5 Ru(CH3C(CH)C(CH2)CH3)* + 6 SiH3Cl(g) + 4/5 CH2CC* → 4/5 Ru2Si3(s) + 3 SiCl2(g) + 4 C2H2(g) + 13 H2(g) + 2 C2* + 3/5 Si*", "steps": [{"step": "Ru(CH3C(CH)C(CH2)CH3)* → Ru* + CH3C(CH)C(CH2)CH3*", "times": "8/5", "values": "as above"}, {"step": "CH3C(CH)C(CH2)CH3* → CH3C(C)C(CH2)CH3* + H*", "times": "8/5", "values": "as above"}, {"step": "CH3C(C)C(CH2)CH3* → CH3C(C)C(CH)CH3* + H*", "times": "8/5", "values": "as above"}, {"step": "CH3C(C)C(CH)CH3* → CH3C(C)C(C)CH3* + H*", "times": "8/5", "values": "as above"}, {"step": "CH3C(C)C(C)CH3* → 2 CH3CC*", "times": "8/5", "values": "as above"}, {"step": "SiH3Cl(g) → SiH3Cl*", "times": "6", "rev-vdW-DF2": [-1.68, 0.0, 5.0, 5.0, 4.9], "r²SCAN+rVV10": [-1.9, 0.0, 5.0, 5.0, 4.9], "optB88-vdW": [-1.5, 0.0, 5.0, 5.0, 4.9], "RPBE": [-0.93, 0.0, 5.0, 5.0, 4.9]}, {"step": "CH3CC* → CH2CC* + H*", "times": "16/5", "values": "as above"}, {"step": "CH2CC* → CH2C* + C*", "times": "4", "rev-vdW-DF2": [0.08, 1.48, -3.0, -0.3, 1.6], "r²SCAN+rVV10": [-0.04, 1.4, -2.2, 0.3, 2.1], "optB88-vdW": [0.13, 1.59, -4.2, -1.3, 0.7], "RPBE": [0.53, 1.86, -7.1, -3.7, -1.3], "bonds_at_the_saddle": "C–C 1.83 Å", "log10_prefactor": 12.6}, {"step": "SiH3Cl* → SiH2Cl* + H*, with no saddle by assumption", "times": "6", "note": "Many starts of SiH3Cl* fell apart as they relaxed on the learned potential PET-MAD, so the simulation lets it split and rejoin with no saddle, beside any path that has one. DFT didn't test that.", "reaction_energy_eV": {"rev-vdW-DF2": -0.01, "r²SCAN+rVV10": 0.03, "optB88-vdW": -0.04, "RPBE": 0.01}}, {"step": "SiH2Cl* → SiHCl* + H*", "times": "6", "rev-vdW-DF2": [0.22, 0.52, 8.7, 9.6, 10.2], "r²SCAN+rVV10": [0.29, 0.63, 7.5, 8.6, 9.4], "optB88-vdW": [0.22, 0.55, 8.4, 9.3, 10.0], "RPBE": [0.25, 0.58, 8.0, 9.1, 9.8], "bonds_at_the_saddle": "Si–H 3.51 Å", "log10_prefactor": 14.2}, {"step": "SiHCl* → SiCl* + H*", "times": "6", "rev-vdW-DF2": [0.0, 10.5, 11.0, 11.3], "r²SCAN+rVV10": [-0.04, 10.4, 10.9, 11.3], "optB88-vdW": [0.09, 0.44, 9.3, 10.0, 10.5], "RPBE": [0.02, 0.37, 10.0, 10.6, 11.0], "bonds_at_the_saddle": "Si–H 3.38 Å", "log10_prefactor": 13.9}, {"step": "CH2C* → CHC* + H*", "times": "4", "rev-vdW-DF2": [0.85, 1.44, -0.5, 2.0, 3.7], "r²SCAN+rVV10": [0.84, 1.44, -0.5, 2.0, 3.7], "optB88-vdW": [0.92, 1.54, -1.6, 1.1, 2.9], "RPBE": [0.91, 1.51, -1.3, 1.3, 3.2], "bonds_at_the_saddle": "C–H 1.62 Å", "log10_prefactor": 14.6}, {"step": "SiCl* → Cl* + Si*", "times": "3", "rev-vdW-DF2": [0.71, 0.82, 3.9, 5.4, 6.5], "r²SCAN+rVV10": [0.86, 0.99, 2.1, 4.0, 5.2], "optB88-vdW": [0.72, 0.79, 4.2, 5.7, 6.7], "RPBE": [1.0, 1.05, 1.4, 3.4, 4.7], "bonds_at_the_saddle": "Si–Cl 2.49 Å", "log10_prefactor": 12.6}, {"step": "SiCl* + Cl* → SiCl2*", "times": "3", "rev-vdW-DF2": [-0.42, 0.13, 10.8, 11.0, 11.2], "r²SCAN+rVV10": [-0.42, 0.17, 10.4, 10.7, 10.9], "optB88-vdW": [-0.49, 0.09, 11.2, 11.4, 11.5], "RPBE": [-0.52, 0.13, 10.8, 11.0, 11.2], "bonds_at_the_saddle": "Si–Cl 2.58 Å", "log10_prefactor": 12.2}, {"step": "SiCl2* → SiCl2(g)", "times": "3", "rev-vdW-DF2": [2.54, 2.54, -9.3, -4.8, -1.6], "r²SCAN+rVV10": [2.88, 2.88, -12.9, -7.7, -4.1], "optB88-vdW": [2.48, 2.48, -8.6, -4.2, -1.1], "RPBE": [1.82, 1.82, -1.5, 1.6, 3.8], "log10_prefactor": 17.6}, {"step": "CHC* + H* → C2H2*", "times": "4", "values": "as above"}, {"step": "C2H2* → C2H2(g)", "times": "4", "values": "as above"}, {"step": "2 C* → C2*", "times": "2", "note": "Its top isn't a converged saddle, but is held where a learned potential's was.", "rev-vdW-DF2": [-0.04, 0.5, 2.7, 4.3], "r²SCAN+rVV10": [0.17, 1.46, -2.1, 0.6, 2.5], "optB88-vdW": [-0.14, 1.2, 0.7, 2.9, 4.4], "RPBE": [-0.55, 1.02, 2.6, 4.4, 5.7], "log10_prefactor": 13.4}, {"step": "2 H* → H2*", "times": "13", "rev-vdW-DF2": [0.1, 0.2, 10.9, 11.2, 11.5], "r²SCAN+rVV10": [0.07, 0.17, 11.2, 11.5, 11.7], "optB88-vdW": [0.12, 0.24, 10.4, 10.8, 11.2], "RPBE": [0.05, 0.16, 11.3, 11.6, 11.8], "bonds_at_the_saddle": "H–H 1.32 Å", "log10_prefactor": 12.9}, {"step": "H2* → H2(g)", "times": "13", "rev-vdW-DF2": [0.35, 0.35, 11.5, 12.1, 12.4], "r²SCAN+rVV10": [0.48, 0.48, 10.1, 10.9, 11.4], "optB88-vdW": [0.26, 0.26, 12.5, 12.8, 13.1], "RPBE": [0.13, 0.13, 13.0, 13.1, 13.1], "log10_prefactor": 15.1}, {"step": "Ru* → Ru(s)", "times": "8/5", "values": "as above"}, {"step": "2/3 Ru(s) + Si* → 1/3 Ru2Si3(s)", "times": "12/5", "values": "as above"}]}]}, "competing_reactions": {"fastest_steps_of_each_reactant_and_ligand": {"Ru(dmbd)(CO)3*": [{"step": "Ru(dmbd)(CO)3* → Ru(dmbd)(CO)2* + CO*", "values": "as above"}, {"step": "Ru(dmbd)(CO)3* → Ru(dmbd)(CO)3(g)", "rev-vdW-DF2": [0.8, 0.8, 9.4, 10.8, 11.8], "r²SCAN+rVV10": [1.0, 1.0, 7.3, 9.1, 10.3], "optB88-vdW": [0.89, 0.89, 8.5, 10.1, 11.1], "RPBE": [-0.55, 0.0, 13.0, 13.1, 13.1], "log10_prefactor": 17.9}, {"step": "Ru(dmbd)(CO)3* → Ru(CO)3* + dmbd*", "note": "Its top isn't a converged saddle, but is held where a learned potential's was.", "rev-vdW-DF2": [-1.8, 0.61, 5.1, 6.3, 7.1], "r²SCAN+rVV10": [-1.83, 0.54, 5.8, 6.9, 7.6], "optB88-vdW": [-1.61, 0.56, 5.7, 6.7, 7.5], "RPBE": [-0.85, 0.79, 3.2, 4.7, 5.7], "log10_prefactor": 11.7}], "SiH3Cl*": [{"step": "SiH3Cl* → SiH2Cl* + H*, with no saddle by assumption", "values": "as above"}, {"step": "SiH3Cl* → SiH2Cl* + H*", "rev-vdW-DF2": [-0.01, 10.4, 10.9, 11.3], "r²SCAN+rVV10": [0.03, 0.42, 9.4, 10.1, 10.7], "optB88-vdW": [-0.04, 10.4, 10.9, 11.3], "RPBE": [0.01, 0.38, 9.9, 10.5, 11.0], "bonds_at_the_saddle": "Si–H 3.26 Å", "log10_prefactor": 13.9}, {"step": "SiH3Cl* → SiH3* + Cl*", "rev-vdW-DF2": [0.34, 0.8, 4.7, 6.1, 7.1], "r²SCAN+rVV10": [0.43, 0.87, 3.9, 5.5, 6.6], "optB88-vdW": [0.29, 0.83, 4.3, 5.8, 6.9], "RPBE": [0.48, 1.01, 2.4, 4.2, 5.5], "bonds_at_the_saddle": "Si–Cl 2.86 Å", "log10_prefactor": 13.1}, {"step": "SiH3Cl* → SiH3Cl(g)", "rev-vdW-DF2": [1.68, 1.68, -1.1, 1.9, 4.0], "r²SCAN+rVV10": [1.9, 1.9, -3.4, 0.0, 2.4], "optB88-vdW": [1.5, 1.5, 0.9, 3.6, 5.4], "RPBE": [0.93, 0.93, 6.9, 8.5, 9.7], "log10_prefactor": 16.7}], "dmbd*": [{"step": "dmbd* → CH3C(CH2)C(CH2)CH2* + H*", "rev-vdW-DF2": [0.6, 0.89, 5.4, 6.7, 7.7], "r²SCAN+rVV10": [0.63, 0.95, 4.7, 6.2, 7.3], "optB88-vdW": [0.6, 0.88, 5.5, 6.9, 7.8], "RPBE": [0.74, 0.92, 5.1, 6.5, 7.5], "bonds_at_the_saddle": "C–H 1.70 Å", "log10_prefactor": 14.6}, {"step": "dmbd* → dmbd(g)", "rev-vdW-DF2": [1.52, 1.52, 3.4, 6.0, 7.9], "r²SCAN+rVV10": [1.63, 1.63, 2.1, 5.0, 7.0], "optB88-vdW": [1.41, 1.41, 4.5, 6.9, 8.7], "RPBE": [-0.1, 0.0, 13.0, 13.1, 13.1], "log10_prefactor": 19.4}, {"step": "dmbd* → CH3C(CH)C(CH2)CH3* + H*", "rev-vdW-DF2": [0.41, 1.22, 1.5, 3.5, 4.9], "r²SCAN+rVV10": [0.42, 1.27, 1.0, 3.1, 4.5], "optB88-vdW": [0.44, 1.29, 0.7, 2.9, 4.4], "RPBE": [0.47, 1.36, 0.0, 2.3, 3.9], "bonds_at_the_saddle": "C–H 1.78 Å", "log10_prefactor": 14.2}], "CO*": [{"step": "CO* → CO(g)", "values": "as above"}, {"step": "CO* → C* + O*", "rev-vdW-DF2": [0.97, 2.82, -17.4, -12.3, -8.6], "r²SCAN+rVV10": [0.8, 2.87, -17.9, -12.6, -9.0], "optB88-vdW": [0.95, 2.78, -16.9, -11.9, -8.3], "RPBE": [1.68, 3.33, -22.9, -16.8, -12.5], "bonds_at_the_saddle": "C–O 1.84 Å", "log10_prefactor": 12.5}]}, "the_precursor_alone": {"about": "One dose and purge of the precursor on the clean face at 400 °C, in rev-vdW-DF2's simulation.", "gases_given_off_less_taken_up_per_nm2": {"CO(g)": 8.4, "H2(g)": 4.4, "Ru(dmbd)(CO)3(g)": -2.8, "C2H2(g)": 0.23, "CH3CCH(g)": 0.049}, "left_on_each_nm2": {"CH2CC*": 1.9, "Ru(CH3C(CH)C(CH2)CH3)*": 1.2, "Ru(CH3C(CH2)C(CH2)CH2)*": 0.45, "C2*": 0.3}, "one_of_its_routes": "Ru(dmbd)(CO)3(g) → Ru(CH3C(CH)C(CH2)CH3)* + 3 CO(g) + 1/2 H2(g)", "steps": [{"step": "Ru(dmbd)(CO)3(g) → Ru(dmbd)(CO)3*", "values": "as above"}, {"step": "Ru(dmbd)(CO)3* → Ru(dmbd)(CO)2* + CO*", "values": "as above"}, {"step": "Ru(dmbd)(CO)2* → Ru(dmbd)(CO)* + CO*", "values": "as above"}, {"step": "Ru(dmbd)(CO)* → Ru(dmbd)* + CO*", "values": "as above"}, {"step": "Ru(dmbd)* → Ru(CH3C(CH)C(CH2)CH3)* + H*", "values": "as above"}, {"step": "CO* → CO(g)", "times": "3", "values": "as above"}, {"step": "2 H* → H2*", "times": "1/2", "values": "as above"}, {"step": "H2* → H2(g)", "times": "1/2", "values": "as above"}]}, "by_thermodynamics": {"about": "Each reactant's most favourable overall reaction by itself or with the film, whatever its rate, among the calculated solids and this network's gases, by rev-vdW-DF2's free energy at 300 °C.", "Ru(dmbd)(CO)3": {"reaction": "3/2 RuSi(s) + Ru(dmbd)(CO)3(g) → 3/2 SiO2(s) + 5/2 Ru(s) + 13/2 C(s) + 5/2 CH4(g)", "electronic energy, and free energy at 200, 300 and 400 °C with each gas at 1 bar, in eV": {"rev-vdW-DF2": [-8.8, -8.98, -9.01, -9.02], "r²SCAN+rVV10": [-9.41, -9.59, -9.62, -9.63], "optB88-vdW": [-9.35, -9.54, -9.56, -9.57], "RPBE": [-6.71, -6.89, -6.92, -6.93]}, "agreement": "The functionals agree on the sign at 300 °C, where they differ by up to 2.70 eV, or 31% of its mean size."}, "SiH3Cl": {"reaction": "3/2 RuSi(s) + SiH3Cl(g) → 3/4 Ru2Si3(s) + 1/4 SiCl4(g) + 3/2 H2(g)", "electronic energy, and free energy at 200, 300 and 400 °C with each gas at 1 bar, in eV": {"rev-vdW-DF2": [-0.65, -0.96, -1.01, -1.07], "r²SCAN+rVV10": [-0.55, -0.85, -0.91, -0.97], "optB88-vdW": [-0.64, -0.95, -1.0, -1.06], "RPBE": [-0.43, -0.73, -0.79, -0.85]}, "agreement": "The functionals agree on the sign at 300 °C, where they differ by up to 0.22 eV, or 24% of its mean size."}}, "decomposition_in_the_gas": {"method": "Single points in Gaussian bases in our DFT code, on PBE0-D3(BJ) structures, for the single steps that a search with the learned potential OrbMol-v2 found likeliest. Saddles have transition-state theory's rates, and bonds that break without one a ceiling, from rejoining at every collision. The rates are for 10 Pa of the vapour in 100 Pa of N2, and are forward ones alone, so less is lost where the products rejoin. Surfaces, chains and routes of several steps aren't counted, and can be far faster. Against 5 measured rates of silanes' and aluminium alkyls' eliminations at high pressure, the rates were off by a mean factor of 18.1 in ωB97M-V, 19.8 in PBE0-D3(BJ) and 86.0 in r²SCAN-D4. As free-energy barriers, in ωB97M-V, 8 differences between them of over 0.2 eV (0.68 on average) were 29% off, and 100% had the right sign. So ωB97M-V missed our pass mark (tenfold, with differences under 50% off and 85% right in sign). No transition metal's rate was checked, nor the slowing at low pressure. These rates aren't in the simulation.", "Ru(dmbd)(CO)3": {"fastest_at_400_°C": "Ru(dmbd)(CO)3 → Ru(dmbd)(CO)2 + CO", "log10 of a ceiling on the calculated channels' forward rate per second at 200, 300 and 400 °C": {"ωB97M-V": [0.7, 3.8, 5.8], "PBE0-D3(BJ)": [-1.4, 2.1, 4.5], "r²SCAN-D4": [-1.9, 1.7, 4.2], "ωB97M(2)": [-1.0, 2.4, 4.8], "CCSD(T)": [0.2, 3.4, 5.5]}}, "SiH3Cl": {"fastest_at_400_°C": "SiH3Cl → SiHCl + H2", "log10 of the calculated channels' forward rate per second at 200, 300 and 400 °C": {"ωB97M-V": [-16.1, -11.2, -7.7], "PBE0-D3(BJ)": [-14.9, -10.2, -6.9], "r²SCAN-D4": [-14.4, -9.8, -6.6], "ωB97M(2)": [-17.2, -12.1, -8.5], "CCSD(T)": [-16.5, -11.5, -8.0]}}}}, "simulated_growth": {"about": "Simulated every 25 °C. Growth is the metal's atoms a nm² in the last cycle, and counts from 0.15. It's unlimited, as in chemical vapour deposition, if it's over 30 or if a dose of the precursor by itself still deposits over a quarter as much after 200 to 1,900 s of it, on the shared steps, which lack any traps or routes that this cycle's add. That deposit may then still be changing, by tenfold or more. What one reactant deposits otherwise is named at about that share, and etching is a net loss of the metal. Such rates assume an endless supply of gas. Self-limited growth needn't be saturated, since the cycle may clear the residues that stop a reactant by itself. A window is where growth is self-limited, the metal's share of the deposit is within 9 at.% of the film's, the precursor doesn't go on depositing with its residues, and no foreign solid is named. One is named only if it's favoured at the end of every dose (in unlimited growth, of the precursor's), among the elements and the incomplete set of compounds, nearly all binary, that were calculated. The face also has to hold over one atom a nm² of each of its foreign elements, even if only in whole ligands, so a solid may be favoured within a window too. Of several, the one that gains most for each of its atoms is named, though another may be more stable. Here the precursor by itself gets up to 2,900 s, which end in up to 600 doses of 2 s. Wherever growth passed those tests as self-limited, up to five cycles were also run with the precursor's dose 100 times as long, and likewise with that of any co-reactant with Al or Zn. The precursor's part of a deposit is its metal, and that co-reactant's is all the rest. Unless that part was then under 4.5 atoms a nm², or under 7.5 times the usual growth, whole runs followed with the dose 10 and 100 times as long, and one that swings gives its mean. A rise from one length to the next is steep if each usual dose's length adds over 0.15 atoms a nm², and over a quarter of the usual growth. Growth doesn't count as self-limited where that part passes 45 atoms a nm² (80 for the precursor on a metal, with a co-reactant of Si or B, or with one of Al or Zn where the precursor alone deposits under 0.15) with or after a steep rise, even if it then levels off. Where the hundredfold dose gave under 45, but over 13.5 and over 22.5 times the usual growth, a dose 1,000 times as long was run too, which counts only if its own rise is steep. All those runs start from the clean face, which a longer dose can poison sooner, so a rise can be missed. The amounts are given up to 400 °C, and not for the further runs. All four functionals put every checked deposition from a halide, a carbonyl or RuO4 too far uphill, by about half of its enthalpy's mean size, so a lack of growth, or etching, may be false even where they agree.", "doubt": "Any metal from the precursor by itself grows at this compound face's rates, though it would soon cover the face, so such growth may be false. The precursor's carbon has no sink in the model's main runs, so any that stays shuts the face, and limits the growth by assumption. A lack of deposition by the precursor alone, or a window's upper end, is therefore no sign that it's stable. In the other limit, if its carbon can also become graphite with no barrier, which may be too easy, the precursor alone first goes on depositing at 375 °C in rev-vdW-DF2. Only bare C atoms and chains become graphite, so any other fragments can jam the face, and delay that by over 100 K. Near or below the simulated amounts of SiCl*, DFT's layers rebuild the face or react, so their saturation is unsure, and a real face may go on reacting.", "rev-vdW-DF2": {"outcomes": {"50 to 250 °C": "no growth of RuSi, with solid C favoured", "275 to 350 °C": "no growth of RuSi, with solid SiC favoured", "375 °C": "self-limited growth, off the film's composition, with solid C favoured", "400 to 425 °C": "self-limited growth, off the film's composition, with solid SiC favoured", "450 °C": "self-limited growth, off the film's composition, with solid C favoured; the precursor by itself deposits more if its residues can form RuC (which is unstable to its elements at 300 °C, and so stands for an impure film)", "475 °C": "self-limited growth, off the film's composition, with solid C favoured", "500 °C": "growth, off the film's composition, with solid C favoured; the deposit rises steeply with a longer dose of Ru(dmbd)(CO)3, to several layers; the precursor by itself deposits more if its residues can form RuC (which is unstable to its elements at 300 °C, and so stands for an impure film)", "525 to 650 °C": "unlimited growth, off the film's composition, with solid C favoured; the precursor by itself deposits more if its residues can form RuC (which is unstable to its elements at 300 °C, and so stands for an impure film)"}, "°C": [100, 150, 200, 250, 300, 350, 400], "Ru in a cycle": [0, 0, 0, 0, 0.012, 0, 0.8], "Si in a cycle": [0, 0, 0, 0, 0.018, 0, 1.2], "Ru from the precursor alone, with no sink for its carbon": [0, 0, 0, 0, 0, 0, 0], "Ru from the precursor alone, if its residues can form solids, and its carbon graphite, with no barrier": [0, 0, 0, 0, 0, 0.0092, 1.0], "still_changing_in_the_last_cycle": "300 to 350 °C", "earlier_cycles_that_did_grow_where_the_last_doesn't,_if_ten_or_more": {"350 °C": 10}, "C left in broken ligands by its first dose": [0.0064, 3.1, 16, 16, 16, 16, 16], "at_350_°C_where_the_cycles_give_no_growth": {"left_on_each_nm2": {"Si*": 14, "CH2CC*": 5.8, "CH2C(C)CCH*": 0.15, "SiCl*": 0.12}, "most_limiting_step": "CHC* + H* → C2H2*, in the dose and purge of SiH3Cl. Its barrier on the bare face is 0.80 eV. Made ten times faster both ways, it raises the growth a few cycles later from 0.0011 to 0.013, the most of 27 tried that pile up no residue. Over the last 20 of 200 more cycles the mean growth is 0.19 with that haste, and 1.1e-05 without."}}, "r²SCAN+rVV10": {"outcomes": {"50 °C": "no growth of RuSi", "75 to 350 °C": "no growth of RuSi, with solid C favoured", "375 to 400 °C": "self-limited growth, off the film's composition, with solid C favoured", "425 °C": "self-limited growth, off the film's composition, with solid C favoured; the precursor by itself deposits more if its residues can form RuC (which is unstable to its elements at 300 °C, and so stands for an impure film)", "450 to 650 °C": "unlimited growth, off the film's composition, with solid C favoured; the precursor by itself deposits more if its residues can form RuC (which is unstable to its elements at 300 °C, and so stands for an impure film)"}, "°C": [100, 150, 200, 250, 300, 350, 400], "Ru in a cycle": [0, 0, 0, 0, 0.012, 0.01, 1.1], "Si in a cycle": [0, 0, 0, 0, 0, 0.0058, 1.6], "Ru from the precursor alone, with no sink for its carbon": [0, 0, 0, 0, 0, 0, 0], "Ru from the precursor alone, if its residues can form solids, and its carbon graphite, with no barrier": [0, 0, 0, 0, 0, 0.021, 0.84], "still_changing_in_the_last_cycle": "325 to 350 °C", "C left in broken ligands by its first dose": [0, 0.63, 11, 16, 16, 16, 16], "at_350_°C_where_the_cycles_give_no_growth": {"left_on_each_nm2": {"SiCl*": 10, "CH2CC*": 5.7, "CH2C(C)CCH*": 0.19, "Ru(CH3C(CH)C(CH2)CH3)*": 0.06}, "most_limiting_step": "CHC* + H* → C2H2*, in the dose and purge of SiH3Cl. Its barrier on the bare face is 0.88 eV. Made ten times faster both ways, it raises the growth a few cycles later from 0.0085 to 0.053, the most of 24 tried that pile up no residue. Over the last 20 of 200 more cycles the mean growth is 0.18 with that haste, and 0.0044 without."}}, "optB88-vdW": {"outcomes": {"50 to 225 °C": "no growth of RuSi, with solid C favoured", "250 to 650 °C": "no growth of RuSi, with solid SiC favoured"}, "°C": [100, 150, 200, 250, 300, 350, 400], "Ru in a cycle": [0, 0, 0, 0.0079, 0, 0, 0], "Si in a cycle": [0, 0, 0, 0.012, 0, 0, 0], "Ru from the precursor alone, with no sink for its carbon": [0, 0, 0, 0, 0, 0, 0], "Ru from the precursor alone, if its residues can form solids, and its carbon graphite, with no barrier": [0, 0, 0, 0, 0, 0, 3.2], "still_changing_in_the_last_cycle": "250 °C", "C left in broken ligands by its first dose": [0.02, 2.9, 16, 16, 16, 17, 19], "at_400_°C_where_the_cycles_give_no_growth": {"left_on_each_nm2": {"Si*": 15, "CH2CC*": 4.6, "C2*": 1.7}, "most_limiting_step": "None was found within a few cycles, but making CHC* + H* → C2H2* ten times faster both ways helps later. Over the last 20 of 200 more cycles the mean growth is 0.00035 with that haste, and 9.3e-05 without. No other step was followed so long."}}, "RPBE": {"outcomes": {"50 to 650 °C": "no growth of RuSi"}, "°C": [100, 150, 200, 250, 300, 350, 400], "Ru in a cycle": [0, 0, 0, 0, 0, 0, 0], "Si in a cycle": [0, 0, 0, 0, 0, 0, 0], "Ru from the precursor alone, with no sink for its carbon": [0, 0, 0, 0, 0, 0, 0], "Ru from the precursor alone, if its residues can form solids, and its carbon graphite, with no barrier": [0, 0, 0, 0, 0, 0, 0], "C left in broken ligands by its first dose": [0, 0, 0, 0, 0, 0, 0], "at_400_°C_where_the_cycles_give_no_growth": {"left_on_each_nm2": {"Si*": 14}, "most_limiting_step": "Ru(dmbd)(CO)3* → Ru(dmbd)(CO)2* + CO*, in the dose and purge of Ru(dmbd)(CO)3. Its barrier on the bare face is 0.19 eV. Made ten times faster both ways, it raises the growth a few cycles later from 4.5e-08 to 3.3e-07, the most of 28 tried that pile up no residue. Over the last 20 of 200 more cycles the mean growth is 4.5e-07 with that haste, and 4.5e-08 without."}}, "rev-vdW-DF2, if every adsorbate crowds every other": {"50 to 125 °C": "no growth of RuSi", "150 to 300 °C": "no growth of RuSi, with solid C favoured", "325 to 350 °C": "no growth of RuSi", "375 °C": "no growth of RuSi; the precursor by itself deposits more if its residues can form RuC (which is unstable to its elements at 300 °C, and so stands for an impure film)", "400 to 425 °C": "no growth of RuSi", "450 to 475 °C": "no growth of RuSi; the precursor by itself deposits more if its residues can form RuC (which is unstable to its elements at 300 °C, and so stands for an impure film)", "500 to 525 °C": "no growth of RuSi", "550 to 650 °C": "no growth of RuSi; the precursor by itself deposits more if its residues can form RuC (which is unstable to its elements at 300 °C, and so stands for an impure film)"}, "rev-vdW-DF2, if a metal atom can join or leave the film with one halogen, as at a kink": {"50 to 250 °C": "no growth of RuSi, with solid C favoured", "275 to 350 °C": "no growth of RuSi, with solid SiC favoured", "375 °C": "self-limited growth, off the film's composition, with solid C favoured", "400 to 425 °C": "self-limited growth, off the film's composition, with solid SiC favoured", "450 °C": "self-limited growth, off the film's composition, with solid C favoured; the precursor by itself deposits more if its residues can form RuC (which is unstable to its elements at 300 °C, and so stands for an impure film)", "475 °C": "self-limited growth, off the film's composition, with solid C favoured", "500 °C": "growth, off the film's composition, with solid C favoured; the deposit rises steeply with a longer dose of Ru(dmbd)(CO)3, to several layers; the precursor by itself deposits more if its residues can form RuC (which is unstable to its elements at 300 °C, and so stands for an impure film)", "525 to 650 °C": "unlimited growth, off the film's composition, with solid C favoured; the precursor by itself deposits more if its residues can form RuC (which is unstable to its elements at 300 °C, and so stands for an impure film)"}}, "one_simulated_cycle": {"about": "Cycle 16 of rev-vdW-DF2's simulation at 400 °C, on each nm². Only the largest amounts are given.", "doses": [{"dose": "Ru(dmbd)(CO)3", "gases_given_off_less_taken_up": {"CO(g)": 2.4, "Ru(dmbd)(CO)3(g)": -0.8, "C2H2(g)": 0.61, "H2(g)": 0.29}, "left_after_its_purge": {"Si*": 14, "C2*": 1.9, "CH2CC*": 1.5, "Ru(CH3C(CH)C(CH2)CH3)*": 0.43, "Ru(CH3C(CH2)C(CH2)CH2)*": 0.23, "CHC*": 0.17}, "change_in_solids": {"Ru2Si3(s)": 0.22}}, {"dose": "SiH3Cl", "gases_given_off_less_taken_up": {"H2(g)": 4.8, "SiH3Cl(g)": -2.4, "C2H2(g)": 1.8, "SiCl2(g)": 1.2, "HCl(g)": 0.042}, "left_after_its_purge": {"Si*": 14, "C2*": 3.4, "CHC*": 0.19, "Ru(CH3C(CH)C(CH2)CH3)*": 0.17, "Ru(CH3C(CH2)C(CH2)CH2)*": 0.14}, "change_in_solids": {"Ru2Si3(s)": 0.18}}]}, "simulated_window_up_to_400_°C": {"rev-vdW-DF2": "none", "r²SCAN+rVV10": "none", "optB88-vdW": "none", "RPBE": "none", "agreement": "No functional has one.", "rev-vdW-DF2, if every adsorbate crowds every other": "none", "rev-vdW-DF2, if a metal atom can join or leave the film with one halogen, as at a kink": "none", "self-limited growth, without the window's other conditions": {"rev-vdW-DF2": "375 to 400 °C", "r²SCAN+rVV10": "375 to 400 °C", "optB88-vdW": "none", "RPBE": "none"}}}